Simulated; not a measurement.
{"formula": "LaCuOTe", "space_group": "P4/nmm", "property": "each d shell's own U and V, and the gap and moments with them", "method": {"name": "linear response for U and V in r²SCAN, starting from the crystal as relaxed in r²SCAN", "program": "dft", "settings": {"element": "Cu"}, "run_in": "r²SCAN+U+V", "as_run": ["Linear response in the DFT code, in r²SCAN, gives this crystal no U. Cu has a full d shell, with every orbital at least 97% filled, and a full shell barely responds to a shift of its levels, so that a U from it would mean nothing."], "in_general": "U, the repulsion within a d shell, and V, that with the ligands' p shells, come from their occupations' response to shifted levels, self-consistently in r²SCAN, on the ground state's structure and magnetic order. A U belongs to its functional and orbitals, here the 2+ ions'. Gaps missed measured ones by 0.4 eV on average in chlorides, bromides and chalcogenides, and 1 in oxides. MnF₂'s is over 3 eV too narrow. The DFT code calculates the states, their responses and each U and V. Our own scripts take means, gaps and orbitals' shares from its outputs, and the middle of any V that it gives only as a range."}, "values": {"mean_U_by_linear_response_in_r²SCAN_in_eV": null, "mean_V_to_the_ligands_by_linear_response_in_r²SCAN_in_eV": null, "band_gap_by_r²SCAN+U+V_in_eV": null, "band_gap_by_r²SCAN+U_with_its_own_U_and_no_V_in_eV": null, "largest_moment_of_an_atom_by_r²SCAN+U+V_in_μB": null}, "structure": {"origin_choice": 2, "cell": {"a": 4.178, "c": 9.376}, "sites": [["La", "2c", 0.25, 0.25, 0.3737], ["Cu", "2a", 0.75, 0.25, 0], ["O", "2b", 0.75, 0.25, 0.5], ["Te", "2c", 0.25, 0.25, 0.8266]], "relaxed_in": "r²SCAN", "starting_structure": "a calculated one from the Materials Project"}, "notes_on_the_results": {"notes": ["Linear response in the DFT code, in r²SCAN, gives this crystal no U. Cu has a full d shell, with every orbital at least 97% filled, and a full shell barely responds to a shift of its levels, so that a U from it would mean nothing."]}, "run_times": {"this_calculation": ["r²SCAN+U+V ground state (8 atoms, 18 k-points): 4 s on 4 vCPUs (AMD EPYC)."]}}